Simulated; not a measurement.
{"formula": "PbTe", "space_group": "Fm-3m", "property": "the elastic constants, and the bulk, shear and Young's moduli", "method": {"name": "small strains, starting from the crystal as relaxed in RPBE", "program": "our DFT code", "run_in": "RPBE", "as_run": ["Our DFT code strained the relaxed crystal, in RPBE."], "in_general": "The cell is strained slightly along each independent direction, its atoms are relaxed, and the elastic constants are read from the stresses, in the ground state's own method and magnetic order. The moduli are Hill's means for a dense polycrystal at 0 K. They say how a perfect crystal gives at first, and nothing of when it yields or breaks. Our DFT code, VASP or ABINIT gives the forces and stresses, and our own scripts fit the constants to them. Outside our DFT code they also relax the atoms, and they correct VASP's stress for its cutoff."}, "notes": ["Our DFT code strained the relaxed crystal, in RPBE."], "structure": {"cell": {"a": 6.655}, "sites": [["Pb", "4a", 0, 0, 0], ["Te", "4b", 0.5, 0.5, 0.5]], "relaxed_in": "RPBE", "starting_structure": "a measured one from the Crystallography Open Database"}, "values": {"bulk_modulus_in_GPa": 34, "shear_modulus_in_GPa": 22, "Young's_modulus_in_GPa": 54}, "notes_on_the_results": {"notes": ["Elastic constants in GPa (atoms relaxed under strains of about 1%): C₁₁ = 90.1, C₁₂ = 5.9, C₄₄ = 13.7.", "A polycrystal, by Hill's mean: bulk modulus 34.0 GPa, shear modulus 21.9 GPa, Young's modulus 54.1 GPa, Poisson's ratio 0.23."]}, "run_times": {"this_calculation": ["Our DFT code, RPBE relaxation in a fixed cell for the elastic constants, 2 runs (2 atoms, 9×9×9 k-mesh, 1 step): 10 s each on 4 vCPUs (Intel Xeon)."]}}